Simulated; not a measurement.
{"formula": "VPd9Cu2", "space_group": "P4/mmm", "property": "Bader charges", "method": {"name": "r²SCAN, with Bader's analysis of the density", "program": "our DFT code", "known_error": "In our tests on over 100 crystals, our DFT code's and VASP's mean charges of an element differed by 0.01 e in the median, and by about 0.3 e at most, in perchlorates, where our DFT code's match a calculation with all the electrons."}, "notes": ["Sites are numbered by element in the order of the structure's list, and are given only where an element's atoms differ by 0.05 e or more.", "A Bader charge is not an oxidation state: in a salt it's usually smaller, and in an alloy it also counts how the atoms share the space.", "Our own script averages the atoms' charges, and gives any maximum of the density on a bond between two like atoms of a non-metal or metalloid to those atoms.", "Electrons between the atoms, as in an electride, count as an atom's unless the density has a maximum there.", "The remaining notes are on the crystal's structure and ground state.", "r²SCAN can give a metal moments that are too large, or that the real one lacks, and can choose the wrong order."], "structure": {"cell": {"a": 3.85, "c": 11.563}, "sites": [["V", "1a", 0, 0, 0], ["Pd", "1c", 0.5, 0.5, 0], ["Pd", "2e", 0, 0.5, 0.5], ["Pd", "2h", 0.5, 0.5, 0.3327], ["Pd", "4i", 0, 0.5, 0.166], ["Cu", "2g", 0, 0, 0.3362]], "relaxed_in": "r²SCAN", "starting_structure": "a calculated one from the Alexandria database"}, "values": {"mean_charges_e": {"V": 1.31, "Pd": -0.21, "Cu": 0.3}, "charges_of_unlike_sites_e": {"Pd1": -0.37, "Pd2": -0.11, "Pd3": -0.13, "Pd4": -0.27}, "mean_basin_volumes_Å3": {"V": 9.9, "Pd": 15.4, "Cu": 11.3}}, "ground_state": {"method": "r²SCAN", "program": "our DFT code", "energy_above_hull_meV_per_atom": 25, "magnetic_order": "antiferromagnetic"}, "run_times": {"this_property": ["Our DFT code, r²SCAN single point with Bader charges (24 atoms, 294 k-points, spin-polarised): 58 s on 16 vCPUs (AMD EPYC)."]}}